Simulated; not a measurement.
{"formula": "La2Rh3Au", "space_group": "R-3m", "property": "orbital make-up of the electronic states", "method": {"name": "r²SCAN, with Löwdin's projections of the states", "program": "our DFT code", "known_error": "In our tests on 61 crystals, our DFT code and VASP agreed within 0.05 eV on a centre and 1 point on a share nine times in ten, but another choice of orbitals often changes a share by 10 to 60% of itself, and typically moves a centre by 0.1 eV, or by 0.3 for an early metal's d and 0.7 for a metal's p."}, "notes": ["Our DFT code projects the states on free atoms' orbitals, made orthogonal by Löwdin's method, and our own script averages over energy, so counts and shares are approximate.", "A shell's centre is the mean energy of the middle 80% of its filled states, over all its element's atoms, and its marks are the means around their 10% and 90% points. Its count includes its share of the bonds, so a formally empty shell has one too.", "Energies are from the Fermi level, and states are counted down to −12 eV, or −17 for La 5d. A shell may have gaps between its marks, so its centre is a mean and needn't be a level. Weight in a distant band can pull a mark far out, and the centre too.", "Densities of states are of both spins, and are converged to about 5%, except beside narrow peaks and in dips. Those at the Fermi level are averaged over about 0.1 eV, so beside a steep edge they take in its tail.", "The rest of the states lies in shells that aren't named, such as most elements' outer s, or in no orbital, as between the atoms. Most metals' empty p shells aren't projected on, so their neighbours' counts and shares take in part of that weight.", "The d shell of La is wide enough to take in part of the neighbours' states, so its weight in the filled states and at the Fermi level can be too high.", "The f shell of La is empty in the free atom, so its count is mixed in from other states, and its weight in the filled states and at the Fermi level depends much on the projection.", "These states are calculated without spin–orbit coupling, which would split Au 5d."], "values": {"filled_shells": {"La 5d": {"electrons_per_atom": 2.2, "centre_eV": -2.8, "lower_mark_eV": -5.6, "upper_mark_eV": -0.7}, "La 4f": {"electrons_per_atom": 0.2, "centre_eV": -1.97, "lower_mark_eV": -4.5, "upper_mark_eV": -0.5}, "Rh 4d": {"electrons_per_atom": 8.3, "centre_eV": -2.28, "lower_mark_eV": -4.2, "upper_mark_eV": -0.8}, "Au 5d": {"electrons_per_atom": 9.5, "centre_eV": -5.41, "lower_mark_eV": -6.1, "upper_mark_eV": -3.2}}, "states_at_the_fermi_level_per_eV_per_atom": 0.65, "mean_states_per_eV_per_atom_in_ranges_from_the_fermi_level": {"−1.5 to 0 eV": 0.96, "−0.3 to 0 eV": 0.57, "0 to 0.3 eV": 0.67, "0 to 1.5 eV": 0.8}, "shares_at_the_fermi_level_percent": {"Rh 4d": 46, "La 5d": 28, "Au 5d": 4, "La 4f": 4, "the rest": 17}, "states_at_the_fermi_level_per_eV_per_atom_of_its_element": {"La 5d": 0.55, "La 4f": 0.074, "Rh 4d": 0.6, "Au 5d": 0.17}}, "structure": {"cell": {"a": 5.534, "c": 13.192}, "sites": [["La", "6c", 0, 0, 0.3759], ["Rh", "9d", 0.5, 0, 0.5], ["Au", "3a", 0, 0, 0]], "relaxed_in": "r²SCAN", "starting_structure": "a calculated one from the Alexandria database"}, "ground_state": {"method": "r²SCAN", "program": "our DFT code", "energy_above_hull_meV_per_atom": 47, "magnetic_order": "none"}, "notes_on_the_results": {"notes": ["Within 1.5 eV of the Fermi level the density of states, per eV and atom and averaged over about 0.1 eV, is highest (1.81) at the lower end of that range. Within 1.5 eV of the Fermi level it is lowest (0.40) at +0.65 eV."]}, "run_times": {"this_property": ["Our DFT code, r²SCAN single point with density of states (6 atoms, 8×8×8 k-mesh, 15×15×15 k-mesh for the density of states): 15 s on 16 vCPUs (AMD EPYC)."]}}